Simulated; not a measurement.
{"property": "core-level binding energies and their shifts (XPS)", "surface": "bare Pd(111)", "species": "AlEt3 (triethylaluminium), after a reaction on the surface. It is split into C2H5Al (bonded to the surface's Pd) and 2 × C2H5 (bonded to the surface's Pd). Within the adsorbate 2 Al–C bonds opened.", "structure_from": "r²SCAN+rVV10 in our DFT code relaxed it, after a search with a learned potential. That search was for the whole adsorbate and met this product on the way, so other products may lie lower, and the barrier to it wasn't calculated. In that functional it lies at -3.58 eV from the clean slab and the free adsorbate.", "series": ["Core levels of the products of the adsorption of compounds of Al on bare Pd(111), changing the ligands", "Core levels of the products of the adsorption of AlEt3 on the close-packed faces of bare metals, changing the metal"], "slab": "The slab was cut from the bulk crystal, with 4 atomic layers. The lowest 2 are held at the bulk's places. Here its cell has 64 Pd, Al, 6 C and 15 H in all, on 1.05 nm², which makes 0.95 of the added species per nm².", "definition": "A binding energy is the energy that takes one electron out of that atom's core shell, with the other electrons relaxed and the nuclei held, as in the main line of an X-ray photoelectron spectrum (XPS). It counts from the Fermi level. For a shift from a gas, the clean face's work function is added. A shift is this line less the other, so that a positive one is a higher binding energy. Its initial-state part is the change in the depth of the shell's Kohn–Sham level without a hole, and its final-state part is the rest, which is negative where the hole is better screened. Satellites, multiplets and vibrations are left out.", "method": "Plane-wave PAW DFT in VASP 6.6.1, in r²SCAN, RPBE and PBEsol, all on that one structure, with a cutoff of 450 eV, real-space projectors, Gaussian smearing of 0.15 eV, a shifted 3×3 mesh, and the Coulomb kernel cut off across the vacuum. The PAW files are Pd, Al_GW, C and H. Each energy is the difference of two self-consistent total energies, with and without the hole (ΔSCF). The hole is spherical and has no spin, and the rest of the core is frozen. The runs have no spin. The electron goes to the Fermi level. Our own classical correction, for a charge and its mirror image with the calculated dipole, takes out the repulsion of the hole's periodic images. Charges are Bader's, from critic2, and count the hole's own. They're only a rough guide to a shift, since a hole makes its atom's basin swell, and the border between two atoms of one element moves easily. So a species' gain of Bader electrons overstates what the hole draws from the slab, most of all where its atom is bonded to the surface. A bond here is a distance within about 0.4 Å of the sum of two covalent radii. For H that is 0.3 Å, so a line's fragment may be named without an H that bridges to the surface.", "scale": "The calculation gives only differences, so each functional is made to match one measured line of each element, which no shift depends on: Al 2p3/2 at 72.7 eV from the Fermi level in aluminium (as given by Preobrajenski et al., 2021); C 1s at 290.84 eV in CH4 gas (as given by Wang and Chong, 2025); Pd 3d5/2 at 335.08 eV from the Fermi level in palladium (as given by NIST Technical Note 1289).", "known_errors": "Our lab check was on faces of metals, clean and with atoms or small molecules. r²SCAN missed 19 measured shifts of the substrate's own top atoms by 0.07 eV on average, or 20% of their mean size (RPBE by 0.06 eV and PBEsol by 0.06 eV), and by 0.1 at most, and had the right sign in 15 of the 15 of 0.2 eV or more. It missed 34 binding energies by 0.20 eV on average, or 0.05% (RPBE by 0.26 eV and PBEsol by 0.27 eV), and by 0.7 at most. In a change of those from one species or surface to another it missed by 0.29 eV, or 23% of the changes' mean size. That met our own marks. It had no case like this one, with such a species on this sort of substrate, so these values' errors may be larger. The scale of Al is set in a metallic crystal, and carries over to other materials less well. On such scales r²SCAN's binding energies of gases were off from measurements by -0.1 to +0.1 eV for Sn, -1.2 to -0.3 eV for Ti, -1.1 to -0.3 eV for Cr, +0.3 to +0.4 eV for Fe and +0.2 to +0.9 eV for Co (at most 0.3%), and no other element was tested. A distance between such a line and another element's has that error too, and shifts between like compounds should be surer. On the molecules by which we chose the PAW files, r²SCAN's shifts differed on average from those of all-electron PySCF, whose whole core relaxes, by 0.15 eV for Al (6%; 6 molecules; 0.09 eV in the final-state part alone), 0.05 eV for C (1%; 10 molecules; 0.03 eV in the final-state part alone) and 0.12 eV for Pd (in a shift of only 0.0; 2 molecules; 0.01 eV in the final-state part alone). In tests on Al, Cu or Ru, a line moved by 0.02 eV on average and 0.07 at most with the holes twice as far apart, at the same coverage (6 holes, in PBEsol); by 0.01 eV on average and 0.02 at most with a finer k-mesh (6 holes, in PBEsol); by 0.04 eV on average and 0.14 at most with a cutoff of 600 eV and exact projectors (6 holes, in r²SCAN). At the top of a tall species the holes' distance moved one by 0.11 eV. No thicker slab of a metal was tested. No shift of a surface species from a free molecule was checked against measurements, and such a one also has the error of the face's vacuum level. The lines are for this coverage, and include the field of the species in the other cells. In three PBEsol tests outside metals, a quarter of the coverage moved a line by 0.14 to 0.37 eV, or 14 to 27% of the species' change to the vacuum level. A line also depends on its structure: bonds 0.02 Å shorter moved one molecule's Hf 4f by 0.22 eV.", "substrate": {"about": "Its own lines are of a hole in a supercell of 64 atoms of the bulk crystal, at the slab's calculated lattice. The scales' crystals have lattices of their own, so even a pure metal's line can differ a little from the one that sets its scale.", "binding_energy_eV": {"Pd 3d5/2": {"r²SCAN": 335.09, "RPBE": 335.09, "PBEsol": 335.09}}, "clean_face's_work_function_eV": {"r²SCAN": 5.28, "RPBE": 5.08, "PBEsol": 5.4}, "work_function_with_the_species_in_r²SCAN_eV": 4.4}, "lines": [{"line": "Al 2p3/2", "atom": "Al1", "which_is": "Al in C2H5Al, bonded to C, and to 3 Pd of the surface", "atoms_like_it_with_itself": 1, "bond_lengths_ang": {"C": [1.96], "surface Pd": [2.36, 2.4, 2.41]}, "height_over_the_clean_face's_outermost_heavy_atom_ang": 1.8, "binding_energy_eV": {"r²SCAN": 72.22, "RPBE": 72.31, "PBEsol": 72.3}, "shifts": [{"from": "free AlEt3's Al bonded to 3 C", "eV": {"r²SCAN": -1.41, "RPBE": -1.46, "PBEsol": -1.18}, "initial-state_part_in_r²SCAN_eV": 1.73, "final-state_part_in_r²SCAN_eV": -3.14}], "in_r²SCAN": {"bader_charge_without_and_with_the_hole_e": [2.0, 1.31], "species'_gain_of_bader_electrons_with_the_hole": 1.54, "correction_for_the_hole's_images_already_included_eV": 0.0}}, {"line": "C 1s", "atom": "C2", "which_is": "C in C2H5, bonded to 2 H and C, and to Pd of the surface", "atoms_like_it_with_itself": 2, "bond_lengths_ang": {"H": [1.09, 1.1], "C": [1.51], "surface Pd": [2.05]}, "height_over_the_clean_face's_outermost_heavy_atom_ang": 2.2, "binding_energy_eV": {"r²SCAN": 283.18, "RPBE": 283.24, "PBEsol": 283.29}, "shifts": [{"from": "free AlEt3's C bonded to 2 H, C and Al", "eV": {"r²SCAN": -0.9, "RPBE": -1.02, "PBEsol": -0.8}, "initial-state_part_in_r²SCAN_eV": 2.29, "final-state_part_in_r²SCAN_eV": -3.19}], "in_r²SCAN": {"bader_charge_without_and_with_the_hole_e": [-0.11, -1.04], "species'_gain_of_bader_electrons_with_the_hole": 0.84, "correction_for_the_hole's_images_already_included_eV": -0.01}}, {"line": "C 1s", "atom": "C3", "which_is": "C in C2H5Al, bonded to 2 H, C and Al", "atoms_like_it_with_itself": 1, "bond_lengths_ang": {"H": [1.1, 1.1], "C": [1.54], "Al": [1.96]}, "height_over_the_clean_face's_outermost_heavy_atom_ang": 3.7, "binding_energy_eV": {"r²SCAN": 283.44, "RPBE": 283.52, "PBEsol": 283.52}, "shifts": [{"from": "free AlEt3's C bonded to 2 H, C and Al", "eV": {"r²SCAN": -0.65, "RPBE": -0.73, "PBEsol": -0.56}, "initial-state_part_in_r²SCAN_eV": 1.39, "final-state_part_in_r²SCAN_eV": -2.04}], "in_r²SCAN": {"bader_charge_without_and_with_the_hole_e": [-0.7, -1.3], "species'_gain_of_bader_electrons_with_the_hole": 0.68, "correction_for_the_hole's_images_already_included_eV": -0.13}}, {"line": "C 1s", "atom": "C4", "which_is": "C in C2H5, bonded to 3 H and C", "atoms_like_it_with_itself": 2, "bond_lengths_ang": {"H": [1.09, 1.1, 1.1], "C": [1.51]}, "height_over_the_clean_face's_outermost_heavy_atom_ang": 2.8, "binding_energy_eV": {"r²SCAN": 283.94, "RPBE": 283.96, "PBEsol": 283.87}, "shifts": [{"from": "free AlEt3's C bonded to 3 H and C", "eV": {"r²SCAN": -1.12, "RPBE": -1.26, "PBEsol": -1.1}, "initial-state_part_in_r²SCAN_eV": 1.3, "final-state_part_in_r²SCAN_eV": -2.42}], "in_r²SCAN": {"bader_charge_without_and_with_the_hole_e": [-0.02, -1.13], "species'_gain_of_bader_electrons_with_the_hole": 0.58, "correction_for_the_hole's_images_already_included_eV": -0.04}}, {"line": "C 1s", "atom": "C5", "which_is": "C in C2H5Al, bonded to 3 H and C", "atoms_like_it_with_itself": 1, "bond_lengths_ang": {"H": [1.09, 1.09, 1.09], "C": [1.54]}, "height_over_the_clean_face's_outermost_heavy_atom_ang": 4.0, "doubt": "The hole draws much of an electron from the slab, although it lies over 4 Å above the surface. That state may be weak in a spectrum, whose main line would then lie higher.", "binding_energy_eV": {"r²SCAN": 284.53, "RPBE": 284.59, "PBEsol": 284.48}, "shifts": [{"from": "free AlEt3's C bonded to 3 H and C", "eV": {"r²SCAN": -0.54, "RPBE": -0.63, "PBEsol": -0.5}, "initial-state_part_in_r²SCAN_eV": 1.12, "final-state_part_in_r²SCAN_eV": -1.66}], "in_r²SCAN": {"bader_charge_without_and_with_the_hole_e": [-0.01, -1.1], "species'_gain_of_bader_electrons_with_the_hole": 0.56, "correction_for_the_hole's_images_already_included_eV": -0.18}}, {"line": "Pd 3d5/2", "atom": "Pd6", "which_is": "surface Pd bonded to 9 Pd, and to Al of the species", "atoms_like_it_with_itself": 3, "bond_lengths_ang": {"Pd": "2.72 to 2.84", "species Al": [2.4]}, "height_over_the_clean_face's_outermost_heavy_atom_ang": 0.0, "binding_energy_eV": {"r²SCAN": 335.48, "RPBE": 335.41, "PBEsol": 335.36}, "shifts": [{"from": "the substrate's own line", "eV": {"r²SCAN": 0.4, "RPBE": 0.32, "PBEsol": 0.28}, "initial-state_part_in_r²SCAN_eV": -0.09, "final-state_part_in_r²SCAN_eV": 0.49}], "in_r²SCAN": {"bader_charge_without_and_with_the_hole_e": [-0.4, -0.13], "range_of_the_like_atoms'_initial-state_shifts_from_this_one_eV": [0.0, 0.07], "correction_for_the_hole's_images_already_included_eV": 0.0}}, {"line": "Pd 3d5/2", "atom": "Pd7", "which_is": "surface Pd bonded to 9 Pd, and to C of the species", "atoms_like_it_with_itself": 2, "bond_lengths_ang": {"Pd": "2.74 to 2.90", "species C": [2.05]}, "height_over_the_clean_face's_outermost_heavy_atom_ang": 0.2, "binding_energy_eV": {"r²SCAN": 335.94, "RPBE": 335.83, "PBEsol": 335.78}, "shifts": [{"from": "the substrate's own line", "eV": {"r²SCAN": 0.85, "RPBE": 0.74, "PBEsol": 0.69}, "initial-state_part_in_r²SCAN_eV": 0.31, "final-state_part_in_r²SCAN_eV": 0.54}], "in_r²SCAN": {"bader_charge_without_and_with_the_hole_e": [0.07, 0.21], "correction_for_the_hole's_images_already_included_eV": 0.0}}], "agreement_of_the_functionals": {"shifts_whose_sign_they_agree_on": 7, "shifts_whose_sign_they_disagree_on": 0, "their_mean_span": "0.18 eV, or 21% of the shifts' mean size"}, "clean_face's_top_atoms'_binding_energies_in_r²SCAN_eV": ["Pd bonded to 9 Pd, 0.0 Å deep: 334.83", "Pd bonded to 12 Pd, 2.2 Å deep: 335.02"], "structure": {"about": "In Å, with z along the outward normal. The atoms with lines are numbered, and the rest of the species and the slab's nearest atoms follow.", "cell_ang": [[11.004, 0.0, 0.0], [-5.502, 9.529, 0.0], [0.0, 0.0, 22.0]], "atoms": ["Al1 0.00 0.00 0.00", "C2 -3.21 -3.24 0.41", "C3 -0.26 0.04 1.94", "C4 -3.21 -4.61 1.03", "C5 -1.69 0.51 2.27", "Pd6 -1.39 -0.90 -1.74", "Pd7 0.06 -3.28 -1.54", "H -3.41 -4.54 2.11", "H -4.00 -5.26 0.61", "H -2.25 -5.13 0.91", "H -2.44 -2.58 0.81", "H -4.19 -2.75 0.50", "C 1.71 -3.35 1.00", "C 0.34 -3.63 0.46", "H 2.00 -2.30 0.91", "H 1.75 -3.61 2.07", "H 2.49 -3.96 0.52", "H 0.06 -4.69 0.58", "H -0.43 -3.00 0.91", "H -1.88 1.51 1.87", "H -2.44 -0.15 1.84", "H -1.86 0.55 3.35", "H -0.08 -0.96 2.36", "H 0.48 0.70 2.39", "Pd -2.76 -3.26 -1.59", "Pd 0.02 1.57 -1.77", "Pd 1.43 -0.88 -1.72", "Pd 2.78 -3.25 -1.76", "Pd 1.40 3.89 -1.77", "Pd 5.51 -3.24 -1.78", "Pd -1.34 -2.48 -3.95", "Pd -4.12 -0.86 -1.75", "Pd 1.41 -5.66 -1.77", "Pd -2.73 1.51 -1.74", "Pd -2.72 -0.08 -4.01", "Pd -1.35 -5.64 -1.77", "Pd 0.02 -0.08 -4.00", "Pd 1.38 -2.47 -3.98", "Pd 0.03 -4.83 -3.99", "Pd -1.36 3.90 -1.76"]}, "run_times": ["the ground state of a slab in VASP, in PBEsol and then RPBE and then r²SCAN (86 atoms): 1,877 s on 16 vCPUs (Intel Xeon).", "a core hole of a slab in VASP, in PBEsol and then RPBE and then r²SCAN, 7 runs (86 atoms): 1,480 to 3,371 s each on 16 vCPUs (AMD EPYC, Intel Xeon)."]}